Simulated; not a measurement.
{"formula": "LaSc3Pt2", "space_group": "Pmc2_1", "property": "relaxed structure and formation energy", "method": {"name": "r²SCAN", "program": "dft", "known_error": "On alloys and other crystals with few anions or none in our tests, it missed measured formation enthalpies by 0.05 eV per atom and volumes by 1.5% on average. Its competing phases and elements may have used any of our builds. Put on one zero, their energies agreed within 0.13 meV per atom in nine of ten, but about one magnetic run in fifty ended in another state."}, "notes": ["A learned potential took the relaxation's first steps, and DFT finished it. No distortion of lower symmetry was looked for, except any that an order of spins or orbitals brings, so the crystal may be unstable against one.", "The values with spin–orbit coupling rest on a further run, with no atom moved. All the others leave it out.", "The hull is built from a list of measured and predicted phases of these elements, in the same method. Most of those were relaxed by a learned potential and then loosely by DFT, which in a few left the potential's cell as it was.", "In our tests the cohesive energies of 22 transition metals missed by 0.4 eV per atom on average, and a compound carries its elements' errors in proportion.", "The states at the Fermi level are averaged over about 0.1 eV.", "A label such as Sc1 counts that element's sites, in the structure's order.", "The formation energy is relative to double hcp La, hcp Sc (ferromagnetic in r²SCAN, unlike the real metal; the moments lower that metal by about 40 meV per Sc atom) and fcc Pt.", "Our list of phases has no other structure of this formula, so none was compared."], "values": {"formation_energy_eV_per_atom": -0.993, "energy_above_hull_meV_per_atom": 24, "cohesive_energy_eV_per_atom": 5.56, "band_gap_eV": 0.0, "states_at_fermi_level_per_eV_per_atom": 0.59, "unenhanced_sommerfeld_coefficient_mJ_per_K2_per_mol_of_atoms": 1.38, "density_g_per_cm3": 8.2, "volume_Å3_per_atom": 22.41, "magnetic_order": "none", "formation_energy_with_spin_orbit_eV_per_atom": -0.99, "band_gap_with_spin_orbit_eV": 0.0, "states_at_fermi_level_with_spin_orbit_per_eV_per_atom": 0.61, "dimensions_of_bonding": 3, "is_polar": true, "nearest_neighbours_Å": {"Sc–Pt": 2.63, "La–Pt": 2.95}, "neighbours": {"La": "5 Pt (1 at 2.95, 2 at 3.04 and 2 at 3.49 Å), 8 Sc at 3.42 to 3.83 Å and 2 La at 3.64 Å", "Sc1": "4 Pt (1 at 2.69, 1 at 2.70 and 2 at 2.80 Å), 6 Sc (2 at 3.19, 2 at 3.25 and 2 at 3.34 Å) and 2 La at 3.42 and 3.70 Å", "Sc2": "4 Pt (1 at 2.63, 2 at 2.75 and 1 at 3.29 Å), 4 Sc (3 at 3.25 and 1 at 3.31 Å) and 4 La (2 at 3.42 and 2 at 3.49 Å)", "Sc3": "5 Pt (1 at 2.77, 2 at 3.00 and 2 at 3.34 Å), 8 Sc at 3.19 to 3.63 Å and 2 La at 3.83 Å", "Pt1": "8 Sc at 2.69 to 3.34 Å and 1 La at 2.95 Å", "Pt2": "5 Sc (4 at 2.63 to 2.80 and 1 at 3.29 Å) and 4 La (2 at 3.04 and 2 at 3.49 Å)"}, "lowest_mixture_of_other_formulas": [{"formula": "Sc2Pt", "space_group": "Pnma", "share_of_atoms": 0.5, "formation_energy_eV_per_atom": -1.047, "structure_is_from": "the Materials Project"}, {"formula": "LaScPt", "space_group": "P4/nmm", "share_of_atoms": 0.5, "formation_energy_eV_per_atom": -0.986, "structure_is_from": "Alexandria"}], "energy_above_that_mixture_meV_per_atom": 24}, "structure": {"cell": {"a": 4.559, "b": 8.616, "c": 6.847}, "sites": [["La", "2a", 0, 0.0723, 0], ["Sc", "2a", 0, 0.3439, 0.3645], ["Sc", "2b", 0.5, 0.1986, 0.6489], ["Sc", "2b", 0.5, 0.4297, 0.0245], ["Pt", "2a", 0, 0.3542, 0.7565], ["Pt", "2b", 0.5, 0.1715, 0.2661]], "relaxed_in": "r²SCAN", "before_relaxation": {"source": "a calculated one from the Alexandria database", "space_group": "Pmc2_1", "cell": {"a": 4.55, "b": 8.645, "c": 6.875}, "sites": [["La", "2a", 0, 0.0713, 0], ["Sc", "2a", 0, 0.3419, 0.3664], ["Sc", "2b", 0.5, 0.1991, 0.6523], ["Sc", "2b", 0.5, 0.4297, 0.0272], ["Pt", "2a", 0, 0.3561, 0.76], ["Pt", "2b", 0.5, 0.1688, 0.2673]]}}, "notes_on_the_results": {"notes": ["The relaxed crystal is itself among the listed phases, one from Alexandria.", "No lower state came from starting with parallel or opposed spins."]}, "run_times": {"relaxation_and_ground_state": ["The learned potential PET-MAD, first guess at the structure, which DFT may not use (12 atoms): 11 s on 4 vCPUs (AMD EPYC).", "r²SCAN single point, 9 runs (12 atoms): from 13 s (120 k-points, light settings) to 41 s (120 k-points, spin-polarised, light settings) on 4 vCPUs (AMD EPYC), summing to 4.0 min.", "r²SCAN single point, 3 runs (12 atoms, 120 k-points, spin-polarised, light settings): 17 to 22 s each on 16 vCPUs (AMD EPYC), summing to 57 s.", "r²SCAN relaxation (12 atoms, 144 k-points, 6 steps): 14 s on 16 vCPUs (AMD EPYC).", "r²SCAN single point with band energies (12 atoms, 200 k-points, bands at 174 k-points): 31 s on 16 vCPUs (AMD EPYC).", "r²SCAN single point with density of states (12 atoms, 108 k-points, 864-point k-mesh for the density of states): 24 s on 16 vCPUs (AMD EPYC).", "r²SCAN+SOC single point with density of states (12 atoms, 108 k-points, 864-point k-mesh for the density of states): 82 s on 16 vCPUs (AMD EPYC).", "Together these used 72 vCPU-minutes."]}}